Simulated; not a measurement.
{"formula": "LiBa4W2N7", "space_group": "P2/c", "property": "relaxed structure and formation energy", "method": {"name": "r²SCAN", "program": "dft", "known_error": "On compounds other than oxides and halides in our tests, it missed measured formation enthalpies by 0.06 eV per atom and volumes by 1.6% on average. Its competing phases and elements may have used any of our builds. Put on one zero, their energies agreed within 0.13 meV per atom in nine of ten, but about one magnetic run in fifty ended in another state."}, "notes": ["The values with spin–orbit coupling rest on a further run, with no atom moved. All the others leave it out.", "The hull is built from a list of measured and predicted phases of these elements, in the same method. Most of those were relaxed by a learned potential and then loosely by DFT, which in a few left the potential's cell as it was.", "In our tests the cohesive energies of 22 transition metals missed by 0.4 eV per atom on average, and a compound carries its elements' errors in proportion.", "A label such as Ba1 counts that element's sites, in the structure's order.", "The formation energy is relative to bcc Li, bcc Ba, bcc W and N₂ molecules.", "Our list of phases has no other structure of this formula, so none was compared.", "The gap in r²SCAN is typically 20 to 30% too narrow, by our tests."], "values": {"formation_energy_eV_per_atom": -1.098, "energy_above_hull_meV_per_atom": 0, "cohesive_energy_eV_per_atom": 5.33, "band_gap_eV": 2.38, "gap_is_direct": false, "least_direct_gap_eV": 2.45, "density_g_per_cm3": 6.53, "volume_Å3_per_atom": 18.55, "magnetic_order": "none", "formation_energy_with_spin_orbit_eV_per_atom": -1.091, "band_gap_with_spin_orbit_eV": 2.37, "least_direct_gap_with_spin_orbit_eV": 2.43, "dimensions_of_bonding": 3, "is_polar": false, "nearest_neighbours_Å": {"W–N": 1.83, "Li–N": 1.96, "Ba–N": 2.7}, "neighbours": {"Li": "4 N (1 at 1.96, 2 at 2.12 and 1 at 2.61 Å) [LiN₄, with angles of 78 to 133°]", "Ba1": "8 N (4 at 2.70 to 2.95 and 4 at 3.35 to 3.47 Å), 2 Li at 3.33 Å and 2 W at 3.43 Å [2 more N at 3.79 Å]", "Ba2": "8 N at 2.71 to 3.54 Å [distorted BaN₈ hexagonal bipyramid]", "Ba3 and Ba4": "7 N at 2.75 to 3.48 Å [more N from 3.86 Å]", "Ba5": "7 N at 2.73 to 3.25 Å", "W1 and W2": "4 N at 1.83 to 1.95 Å [WN₄ tetrahedron, angles 106 to 114°]", "N1": "2 W at 1.95 Å (180° apart) and 4 Ba (2 at 3.03 and 2 at 3.14 Å)", "N2": "2 W at 1.93 Å (175° apart) and 4 Ba (1 at 2.94, 2 at 2.99 and 1 at 3.54 Å)", "N3": "1 W at 1.83 Å, 2 Li at 1.96 and 2.12 Å and 3 Ba (1 at 2.75, 1 at 3.03 and 1 at 3.35 Å)", "N4 and N7": "1 W at 1.85 Å and 5 Ba at 2.73 to 3.38 Å", "N5": "1 W at 1.84 Å, 1 Li at 2.61 Å and 4 Ba (2 at 2.71 to 2.89 and 2 at 3.47 to 3.48 Å)", "N6": "1 W at 1.86 Å, 1 Li at 2.12 Å and 4 Ba at 2.70 to 3.25 Å", "N8": "1 W at 1.85 Å and 4 Ba at 2.76 to 3.04 Å"}, "shortest_distances_of_other_pairs_Å": {"Li–Li": 2.64, "Li–W": 2.85, "Ba–Ba": 3.66, "W–W": 3.87}, "lowest_mixture_of_other_formulas": [{"formula": "Ba3WN4", "space_group": "Pbca", "share_of_atoms": 0.762, "formation_energy_eV_per_atom": -1.139, "structure_is_from": "the Materials Project"}, {"formula": "Li5W7N12", "space_group": "P-31m", "share_of_atoms": 0.139, "formation_energy_eV_per_atom": -0.815, "structure_is_from": "our own calculations"}, {"formula": "Li6WN4", "space_group": "P4_2/nmc", "share_of_atoms": 0.078, "formation_energy_eV_per_atom": -0.914, "structure_is_from": "the Materials Project"}, {"formula": "N2", "space_group": "Pa-3", "share_of_atoms": 0.021, "formation_energy_eV_per_atom": -0.016, "structure_is_from": "the Materials Project"}], "energy_above_that_mixture_meV_per_atom": -45}, "measured": ["Measured at an unlisted temperature: a = 10.424 Å, b = 6.444 Å, c = 17.266 Å and β = 117.36° (Zeitschrift für Naturforschung B 49, 5, 1994; COD 7222986). The relaxed volume is 0.8% larger. In the measured cell, the relaxed fractional coordinates put every atom within 0.06 Å of its measured place.", "Measured: volume 18.39 Å³/atom (diffraction)."], "structure": {"cell": {"a": 10.42, "b": 6.48, "c": 17.314, "beta": 117.3}, "sites": [["Li", "4g", 0.1339, 0.0396, 0.2611], ["Ba", "2e", 0, 0.5124, 0.25], ["Ba", "2f", 0.5, 0.8068, 0.25], ["Ba", "4g", 0.1958, 0.3541, 0.1206], ["Ba", "4g", 0.243, 0.2222, 0.4839], ["Ba", "4g", 0.3469, 0.2705, 0.9253], ["W", "4g", 0.0188, 0.1685, 0.5977], ["W", "4g", 0.4523, 0.2727, 0.3455], ["N", "2a", 0, 0, 0], ["N", "2f", 0.5, 0.2601, 0.25], ["N", "4g", 0.0675, 0.0257, 0.8472], ["N", "4g", 0.0755, 0.4205, 0.9347], ["N", "4g", 0.2084, 0.2215, 0.6745], ["N", "4g", 0.2556, 0.3144, 0.3066], ["N", "4g", 0.4447, 0.4881, 0.0832], ["N", "4g", 0.4811, 0.033, 0.091]], "relaxed_in": "r²SCAN", "before_relaxation": {"source": "a measured one from the Crystallography Open Database", "space_group": "P2/c", "cell": {"a": 10.424, "b": 6.444, "c": 17.266, "beta": 117.36}, "sites": [["Li", "4g", 0.135, 0.039, 0.263], ["Ba", "2e", 0, 0.5089, 0.25], ["Ba", "2f", 0.5, 0.8021, 0.25], ["Ba", "4g", 0.1953, 0.3477, 0.1205], ["Ba", "4g", 0.243, 0.2213, 0.4849], ["Ba", "4g", 0.3453, 0.2727, 0.9237], ["W", "4g", 0.0204, 0.1665, 0.5988], ["W", "4g", 0.4537, 0.2727, 0.3462], ["N", "2a", 0, 0, 0], ["N", "2f", 0.5, 0.256, 0.25], ["N", "4g", 0.067, 0.021, 0.847], ["N", "4g", 0.076, 0.418, 0.933], ["N", "4g", 0.208, 0.215, 0.672], ["N", "4g", 0.26, 0.318, 0.308], ["N", "4g", 0.443, 0.487, 0.084], ["N", "4g", 0.482, 0.032, 0.091]]}}, "notes_on_the_results": {"notes": ["DFT reaches this structure both by itself and after a learned potential has taken the relaxation's first steps. No distortion of lower symmetry was looked for, except any that an order of spins or orbitals brings, so the crystal may be unstable against one.", "Through its 4 N, Li shares a face with 1 Ba, edges with 1 Li, 1 Ba and 1 W, and corners with 9 Ba and 2 W. Through its 7 to 8 N, each Ba shares faces with 0 to 2 Li, 2 to 4 Ba and 0 to 2 W, edges with 0 to 1 Li, 2 to 6 Ba and 0 to 4 W, and corners with 2 to 3 Li, 5 to 10 Ba and 1 to 4 W. Through its 4 N, W1 shares a face with 1 Ba, edges with 1 Li and 5 Ba, and corners with 1 Li, 3 Ba and 1 W (W–N–W 180°). Through its 4 N, W2 shares edges with 6 Ba, and corners with 1 Li, 5 Ba and 1 W (W–N–W 175°).", "The relaxed crystal is itself among the listed phases, one from the Materials Project, and the Materials Project or the COD lists a sample in its space group.", "No moments survive from a start with parallel spins.", "The band gap is indirect, from Γ to the zone-boundary point k = (0.5, 0.5, 0). The least direct gap lies at the zone-boundary point k = (0, 0.5, 0). Here k is in the reciprocal axes of the conventional cell."]}, "run_times": {"relaxation_and_ground_state": ["The learned potential PET-MAD, first guess at the structure, which DFT may not use (56 atoms): 17 s on 4 vCPUs (AMD EPYC).", "r²SCAN single point, 4 runs (56 atoms): from 9 s (9 k-points) to 24 s (12 k-points, spin-polarised) on 16 vCPUs (AMD EPYC), summing to 79 s.", "r²SCAN relaxation, 2 runs (56 atoms): 18 s (9 k-points, 6 steps) and 33 s (12 k-points, 9 steps) on 16 vCPUs (AMD EPYC).", "r²SCAN single point with band energies, 2 runs (56 atoms, 12 k-points): 37 s (bands at 36 k-points) and 41 s (bands at 33 k-points) on 16 vCPUs (AMD EPYC).", "r²SCAN+SOC single point with band energies (56 atoms, 9 k-points, bands at 12 k-points): 65 s on 16 vCPUs (AMD EPYC).", "Together these used 74 vCPU-minutes."]}}